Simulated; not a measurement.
{"formula": "Ag2In2GeSe6", "space_group": "Cc", "property": "the gap and the moments in a hybrid functional", "method": {"name": "a hybrid functional, starting from the crystal as relaxed in r²SCAN+rVV10", "program": "dft", "settings": {"hybrid": "r2SCAN0"}, "run_in": "r²SCAN0", "as_run": ["The DFT code calculated the crystal as relaxed in r²SCAN+rVV10, with no atom moved, in r²SCAN0, which has 25% exact exchange at every range, with the rest of exchange and correlation from r²SCAN."], "in_general": "Bands and any moments are made self-consistent in the hybrid from the ground state's magnetic order, with atoms held and without spin–orbit coupling. The less a crystal screens, the more exact exchange it needs. In our tests against 125 nonmagnetic solids' measured gaps, HSE06 was mostly nearer where PBE0 gave under 5 eV, which averaged 0.5 too wide. PBE0 was nearer above. Beyond 6.5 eV both fell short. The DFT code gives the levels and the moments, and our own scripts find the band edges among them."}, "notes": ["The DFT code calculated the crystal as relaxed in r²SCAN+rVV10, with no atom moved, in r²SCAN0, which has 25% exact exchange at every range, with the rest of exchange and correlation from r²SCAN."], "structure": {"cell": {"a": 12.758, "b": 7.512, "c": 12.707, "beta": 109.69}, "sites": [["Ag", "4a", 0, 0.0906, 0], ["Ag", "4a", 0.2044, 0.2883, 0.6659], ["In", "4a", 0.0231, 0.4051, 0.3102], ["In", "4a", 0.3406, 0.0632, 0.0084], ["Ge", "4a", 0.2747, 0.2364, 0.2502], ["Se", "4a", 0.0135, 0.2612, 0.4942], ["Se", "4a", 0.1953, 0.0082, 0.8072], ["Se", "4a", 0.1967, 0.2666, 0.0567], ["Se", "4a", 0.2305, 0.4863, 0.3374], ["Se", "4a", 0.3941, 0.2347, 0.6217], ["Se", "4a", 0.4674, 0.2455, 0.2949]], "relaxed_in": "r²SCAN+rVV10", "starting_structure": "a measured one from the Crystallography Open Database"}, "values": {"band_gap_by_r²SCAN0_in_eV": 2.25}, "notes_on_the_results": {"notes": ["Band gap (r²SCAN0): 2.25 eV, direct, at Γ. r²SCAN+rVV10's own gap is 0.77 eV, and direct."]}, "run_times": {"this_calculation": ["r²SCAN0 single point (22 atoms, 30 k-points): 59 s on 32 vCPUs (AMD EPYC).", "r²SCAN0 single point with band energies (22 atoms, 30 k-points, bands at 4 k-points): 3.3 min on 32 vCPUs (Intel Xeon).", "Together these used 2.3 vCPU-hours."]}}